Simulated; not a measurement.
{"formula": "SrCN2", "space_group": "R-3m", "property": "relaxed structure and ground state", "method": {"name": "LAK", "program": "VASP 6.6.1", "in_general": "The crystal is relaxed with density functional theory in VASP, a plane-wave PAW code, using LAK, a meta-GGA functional, with spin. DFT starts from a learned potential's guess (PET-MAD or PET-OMat) where that lies near the starting structure, and from the starting structure too where the guess goes far. A few collinear magnetic orders are tried wherever a moment survives, and the relaxation keeps the starting symmetry unless such an order lowers it. All this is at 0 K, for perfectly ordered crystals, without zero-point energy, spin–orbit coupling, a Hubbard U or long-range dispersion forces. VASP gives the energies, forces and stresses, and our own optimiser moves the atoms and the cell, with the stress corrected for the finite cutoff."}, "structure": {"cell": {"a": 3.988, "c": 15.173}, "sites": [["Sr", "3a", 0, 0, 0], ["C", "3b", 0, 0, 0.5], ["N", "6c", 0, 0, 0.4188]], "relaxed_in": "LAK", "starting_structure": "a measured one from the Crystallography Open Database", "before_relaxation": {"space_group": "R-3m", "cell": {"a": 3.973, "c": 15.028}, "sites": [["Sr", "3a", 0, 0, 0], ["C", "3b", 0, 0, 0.5], ["N", "6c", 0, 0, 0.418]]}}, "values": {"volume_Å3_per_atom": 17.42, "density_g_per_cm3": 3.04, "formation_energy_eV_per_atom": -0.989, "band_gap_eV": 3.18, "least_direct_gap_eV": 4.09, "magnetic_order": "none"}, "measured": ["Measured at an unlisted temperature: a = 3.973 Å and c = 15.028 Å (Liao and Dronskowski, Acta Crystallographica E, 2004; COD 2204347). The relaxed volume is 1.7% larger. In the measured cell, the relaxed fractional coordinates put every atom within 0.02 Å of its measured place."], "notes_on_the_results": {"notes": ["Relaxed SrCN₂: space group R-3m, 4 atoms in the primitive cell, 17.42 Å³ per atom, 3.04 g/cm³", "Neighbours: Sr has 6 N at 2.64 Å [SrN₆ octahedron, angles 82 to 98°]. C has 2 N at 1.23 Å (180° apart). N has 1 C at 1.23 Å and 3 Sr at 2.64 Å. The shortest Sr–Sr distance is 3.99 Å.", "Formation energy: −0.989 eV per atom, from fcc Sr (space group Fm-3m), graphite (space group P6_3/mmc) and N₂ molecules.", "Magnetism: no moments survive from a start with parallel spins.", "Band gap (LAK): 3.18 eV, indirect, from the zone-boundary point k = (0, 0, 1.5) to Γ. The least direct gap is 4.09 eV, at a point near k = (0.03, 0, 0.61). Here k is in the reciprocal axes of the conventional cell."]}, "run_times": {"this_calculation": ["VASP, LAK single point, 2 runs (4 atoms): 38 s (108 k-points, spin-polarised, light settings) and 46 s (320 k-points) on 4 vCPUs (AMD EPYC).", "The learned potential PET-OMat, finite-difference Hessian to precondition DFT's relaxation (4 atoms): 8 s on 4 vCPUs (Intel Xeon).", "VASP, LAK relaxation (4 atoms, 108 k-points, 3 steps): 66 s on 4 vCPUs (AMD EPYC).", "VASP, LAK single point with band energies (4 atoms, 196 k-points, bands at 112 k-points): 1.9 min on 4 vCPUs (AMD EPYC).", "Together these used 18 vCPU-minutes."]}}